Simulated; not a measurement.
{"formula": "Hf2ON2", "space_group": "P1", "property": "relaxed structure and formation energy", "method": {"name": "r²SCAN", "program": "dft", "known_error": "On compounds other than oxides and halides in our tests, it missed measured formation enthalpies by 0.06 eV per atom and volumes by 1.6% on average. Its competing phases and elements may have used any of our builds. Put on one zero, their energies agreed within 0.13 meV per atom in nine of ten, but about one magnetic run in fifty ended in another state."}, "notes": ["A learned potential took the relaxation's first steps, and DFT finished it. No distortion of lower symmetry was looked for, except any that an order of spins or orbitals brings, so the crystal may be unstable against one.", "The values with spin–orbit coupling rest on a further run, with no atom moved. All the others leave it out.", "The hull is built from a list of measured and predicted phases of these elements, in the same method. Most of those were relaxed by a learned potential and then loosely by DFT, which in a few left the potential's cell as it was.", "In our tests the cohesive energies of 22 transition metals missed by 0.4 eV per atom on average, and a compound carries its elements' errors in proportion.", "A label such as Hf1 counts that element's sites, in the structure's order.", "The formation energy is relative to hcp Hf, O₂ molecules and N₂ molecules.", "The gap in r²SCAN is typically 20 to 30% too narrow, by our tests."], "structure": {"cell": {"a": 8.682, "b": 8.699, "c": 8.715, "alpha": 109.53, "beta": 109.33, "gamma": 109.4}, "sites": [["Hf", "1a", 0, 0, 0], ["Hf", "1a", -0.0002, 0.5111, 0.5013], ["Hf", "1a", 0.0284, 0.7942, 0.2468], ["Hf", "1a", 0.2052, 0.2607, 0.4673], ["Hf", "1a", 0.2461, 0.4825, 0.2152], ["Hf", "1a", 0.2499, 0.9812, 0.7136], ["Hf", "1a", 0.2858, 0.76, 0.0416], ["Hf", "1a", 0.4604, 0.7224, 0.7481], ["Hf", "1a", 0.4809, 0.0028, 0.4947], ["Hf", "1a", 0.4975, 0.5075, 0.9864], ["Hf", "1a", 0.531, 0.2892, 0.2517], ["Hf", "1a", 0.7047, 0.2574, 0.9649], ["Hf", "1a", 0.7442, 0.038, 0.2831], ["Hf", "1a", 0.7493, 0.5411, 0.7844], ["Hf", "1a", 0.7924, 0.7573, 0.5341], ["Hf", "1a", 0.9746, 0.2288, 0.7531], ["O", "1a", 0.2227, 0.7429, 0.7688], ["O", "1a", 0.268, 0.2372, 0.2302], ["O", "1a", 0.5278, 0.5605, 0.2809], ["O", "1a", 0.7193, 0.9547, 0.4807], ["O", "1a", 0.7272, 0.7833, 0.7663], ["O", "1a", 0.7429, 0.2796, 0.7303], ["O", "1a", 0.7745, 0.271, 0.2263], ["O", "1a", 0.9627, 0.2515, 0.0191], ["N", "1a", 0.0025, 0.2791, 0.5441], ["N", "1a", 0.0335, 0.7725, 0.9813], ["N", "1a", 0.037, 0.0208, 0.7711], ["N", "1a", 0.2239, 0.4723, 0.9564], ["N", "1a", 0.2329, 0.5185, 0.4636], ["N", "1a", 0.261, 0.7389, 0.2733], ["N", "1a", 0.2726, 0.0588, 0.5146], ["N", "1a", 0.454, 0.2368, 0.974], ["N", "1a", 0.4671, 0.4638, 0.7256], ["N", "1a", 0.4903, 0.0495, 0.2664], ["N", "1a", 0.5128, 0.9741, 0.738], ["N", "1a", 0.5411, 0.7812, 0.0308], ["N", "1a", 0.7557, 0.496, 0.5317], ["N", "1a", 0.7708, 0.5379, 0.0422], ["N", "1a", 0.9521, 0.0007, 0.2223], ["N", "1a", 0.9842, 0.7344, 0.4539]], "relaxed_in": "r²SCAN", "before_relaxation": {"source": "a calculated one from the Materials Project", "space_group": "P1", "cell": {"a": 8.651, "b": 8.669, "c": 8.684, "alpha": 109.54, "beta": 109.34, "gamma": 109.39}, "sites": [["Hf", "1a", 0, 0, 0], ["Hf", "1a", 0.0002, 0.5111, 0.5013], ["Hf", "1a", 0.0293, 0.7944, 0.247], ["Hf", "1a", 0.2055, 0.2606, 0.4671], ["Hf", "1a", 0.2465, 0.4819, 0.2148], ["Hf", "1a", 0.2503, 0.9806, 0.7135], ["Hf", "1a", 0.2863, 0.7599, 0.0417], ["Hf", "1a", 0.4607, 0.7221, 0.7483], ["Hf", "1a", 0.4818, 0.0027, 0.4949], ["Hf", "1a", 0.4981, 0.5075, 0.9869], ["Hf", "1a", 0.5315, 0.2894, 0.2518], ["Hf", "1a", 0.705, 0.2573, 0.965], ["Hf", "1a", 0.7448, 0.0387, 0.2838], ["Hf", "1a", 0.7497, 0.541, 0.7848], ["Hf", "1a", 0.7929, 0.7573, 0.5347], ["Hf", "1a", 0.9746, 0.2282, 0.7531], ["O", "1a", 0.2232, 0.7425, 0.7688], ["O", "1a", 0.2683, 0.237, 0.2299], ["O", "1a", 0.5285, 0.5601, 0.2812], ["O", "1a", 0.7202, 0.9551, 0.4819], ["O", "1a", 0.7275, 0.7829, 0.7664], ["O", "1a", 0.743, 0.2795, 0.7306], ["O", "1a", 0.7746, 0.2711, 0.2263], ["O", "1a", 0.9627, 0.251, 0.0186], ["N", "1a", 0.0026, 0.2792, 0.5442], ["N", "1a", 0.0341, 0.7726, 0.9818], ["N", "1a", 0.0375, 0.0204, 0.7715], ["N", "1a", 0.2245, 0.4719, 0.9565], ["N", "1a", 0.2332, 0.5182, 0.4633], ["N", "1a", 0.2618, 0.7386, 0.2733], ["N", "1a", 0.273, 0.0587, 0.5144], ["N", "1a", 0.4544, 0.2368, 0.9739], ["N", "1a", 0.4674, 0.4638, 0.7257], ["N", "1a", 0.491, 0.0497, 0.267], ["N", "1a", 0.5129, 0.9738, 0.7381], ["N", "1a", 0.5417, 0.7813, 0.0314], ["N", "1a", 0.7565, 0.4962, 0.5322], ["N", "1a", 0.7714, 0.5381, 0.0425], ["N", "1a", 0.9525, 0.001, 0.2226], ["N", "1a", 0.985, 0.7345, 0.4542]]}}, "values": {"formation_energy_eV_per_atom": -2.459, "energy_above_hull_meV_per_atom": 11, "cohesive_energy_eV_per_atom": 7.49, "band_gap_eV": 2.29, "gap_is_direct": false, "least_direct_gap_eV": 2.44, "density_g_per_cm3": 10.49, "volume_Å3_per_atom": 12.69, "magnetic_order": "none", "formation_energy_with_spin_orbit_eV_per_atom": -2.455, "band_gap_with_spin_orbit_eV": 2.29, "least_direct_gap_with_spin_orbit_eV": 2.43, "dimensions_of_bonding": 3, "is_polar": true, "nearest_neighbours_Å": {"Hf–N": 2.05, "Hf–O": 2.1}, "neighbours": {"Hf1, Hf5 and Hf11": "3 N at 2.05 to 2.18 Å and 3 O at 2.10 to 2.30 Å", "Hf2, Hf8 and Hf14": "2 O at 2.13 to 2.23 Å and 4 N at 2.12 to 2.21 Å", "Hf3": "6 N at 2.13 to 2.27 Å", "Hf4, Hf6, Hf7 and Hf10": "5 N at 2.08 to 2.25 Å and 1 O at 2.20 to 2.36 Å", "Hf9": "4 N at 2.07 to 2.18 Å and 2 O at 2.27 and 2.28 Å [HfN₄O₂ octahedron, angles 77 to 103°]", "Hf12 and Hf15": "3 O at 2.10 to 2.24 Å and 3 N at 2.05 to 2.18 Å", "Hf13": "4 N at 2.11 to 2.22 Å and 2 O at 2.13 and 2.20 Å", "Hf16": "3 N (1 at 2.05, 1 at 2.08 and 1 at 2.09 Å) and 3 O (1 at 2.16, 1 at 2.30 and 1 at 2.34 Å)", "O1, O2, O5, O6 and O7": "4 Hf at 2.10 to 2.27 Å", "O3, O4 and O8": "4 Hf at 2.12 to 2.36 Å", "N1, N2, N3, N4, N5, N7, N8, N9, N10, N11, N12, N13, N14, N15 and N16": "4 Hf at 2.05 to 2.27 Å", "N6": "4 Hf at 2.06 to 2.18 Å"}, "shortest_distances_of_other_pairs_Å": {"Hf–Hf": 3.2}, "lowest_mixture_of_other_formulas": [{"formula": "Hf3O3N2", "space_group": "Cmc2_1", "share_of_atoms": 0.533, "formation_energy_eV_per_atom": -2.988, "structure_is_from": "our own calculations"}, {"formula": "Hf3N4", "space_group": "Pnma", "share_of_atoms": 0.467, "formation_energy_eV_per_atom": -1.873, "structure_is_from": "the Materials Project"}], "energy_above_that_mixture_meV_per_atom": 9}, "notes_on_the_results": {"notes": ["Through its 0 to 3 O and 3 to 6 N, each Hf shares edges with 6 Hf, and corners with 6 Hf (Hf–N/O–Hf 119 to 133°).", "The crystal lies 11 meV per atom above another structure of this formula, one from the Materials Project in space group P1 too but with its atoms arranged differently. That structure has a formation energy of −2.470 eV per atom and 12.7 Å³ per atom, and is listed with 40 atoms in its primitive cell. On its own mesh of k-points, that structure's gap is 2.4 eV in r²SCAN.", "No moments survive from a start with parallel spins.", "The band gap is indirect, from the zone-boundary point k = (0.5, −0.5, 0.5) to Γ. The least direct gap lies at Γ. Here k is in the reciprocal axes of the conventional cell."]}, "run_times": {"relaxation_and_ground_state": ["The learned potential PET-MAD, first guess at the structure, which DFT may not use (40 atoms): 15 s on 4 vCPUs (AMD EPYC).", "r²SCAN single point, 3 runs (40 atoms): from 14 s (18 k-points) to 93 s (3×3×3 k-mesh, spin-polarised) on 16 vCPUs, summing to 3.2 min.", "r²SCAN relaxation (40 atoms, 3×3×3 k-mesh, 6 steps): 49 s on 16 vCPUs (Intel Xeon).", "r²SCAN single point with band energies, 2 runs (40 atoms, 3×3×3 k-mesh): 46 s (bands at 44 k-points) and 2.3 min (bands at 120 k-points) on 16 vCPUs.", "r²SCAN+SOC single point with band energies (40 atoms, 18 k-points, bands at 14 k-points): 98 s on 16 vCPUs (AMD EPYC).", "Together these used 2.3 vCPU-hours."]}}